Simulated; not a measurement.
{"formula": "Ag2Cr2SbS6", "space_group": "C2/m", "property": "lattice thermal conductivity", "of": {"temperature_K": 300}, "method": {"name": "the phonons' Boltzmann equation with three-phonon, four-phonon and isotope scattering but none by spins, and wave-like tunnelling between branches, on forces from r²SCAN", "program": "The DFT code, phono3py 4.13 and FourPhonon 1.3, with our own scripts for the force constants", "known_error": "In our test of r²SCAN near 300 K on 44 crystals that are bonded in three dimensions, it lay typically 13% above single crystals' measured values and 50% above polycrystals', and one in ten was off by a factor of 2. None of those was a metal or a magnet, or held hydrogen."}, "notes": ["The crystal is taken as perfectly ordered, and any mixing of its elements on one kind of site, as in a solid solution, would usually lower the conductivity, and greatly if their masses differ widely.", "The conductivity is a mean over directions, for the perfect lattice as it is at 0 K, whether or not that survives to this temperature.", "The force constants were fitted to the forces in 64 randomly displaced supercells, with Born charges found by perturbation theory with PBEsol+U, on the crystal as relaxed in that, with a U of 2.8 eV on Cr.", "The forces are those of the antiferromagnetic state that was calculated, at 0 K. Heat that the spins carry is left out, and so is their scattering of phonons. That scattering would lower the lattice's part, above all where the spins are disordered. In our test at 300 K, MnF₂, MnO and MnTe, and NiO and Fe₂O₃ with a U, came out at 0.7 to 1.4 times their measured conductivities, but Cr₂O₃ at 3.4 times.", "The strongest bonds set the cubic forces' share, which says little of a loosely held atom.", "The carriers' medians are weighted by the heat that each mode carries, and that of the free path needn't be the product of the other two. These medians follow whichever modes still carry the heat, so more scattering can raise them.", "Branches are counted from the lowest at each wavevector.", "The phonons' mesh has 810 wavevectors, and a listed mode's share of the heat is that of all its equivalent wavevectors together. The modes nearest Γ also stand for the longer waves that the mesh misses, so their shares, and those of the lowest frequencies, depend on the mesh. The four-phonon rates are sampled at random, so the lifetime and share of a mode that is scattered mostly that way can be far off.", "Tunnelling between branches is in the conductivity, and is left out of the shares of the heat and of the medians.", "An element's sites are numbered in the order in which the structure lists them.", "The heat capacity and the diffusivity too are the vibrations' alone.", "Wavevectors q are in the reciprocal axes of the conventional cell.", "The values leave out spin–orbit coupling.", "The remaining notes are on the crystal's structure and ground state.", "r²SCAN can choose the wrong magnetic order, or give one to a crystal that really has none."], "caution": "Some of these results are doubtful; see the notes after them.", "structure": {"cell": {"a": 6.295, "b": 10.868, "c": 7.588, "beta": 105.7}, "sites": [["Ag", "4g", 0, 0.1767, 0], ["Cr", "4h", 0, 0.3398, 0.5], ["Sb", "2c", 0, 0, 0.5], ["S", "4i", 0.4135, 0, 0.6821], ["S", "8j", 0.1228, 0.1801, 0.3216]], "relaxed_in": "r²SCAN", "starting_structure": "a calculated one from the Alexandria database"}, "values": {"conductivity_W_per_m_K": 5.2, "conductivity_by_axis_W_per_m_K": {"a": 5.4, "b": 4.9, "c": 5.4}, "isotopically_pure_conductivity_W_per_m_K": 5.3, "conductivity_in_100_nm_grains_W_per_m_K": 3.7, "conductivity_by_axis_within_one_100_nm_grain_W_per_m_K": {"a": 4.0, "b": 3.6, "c": 3.4}, "frequency_below_which_heat_is_carried_in_100_nm_grains_cm-1": {"50%": 79, "90%": 175}, "percent_of_heat_by_the_lowest_three_branches_in_100_nm_grains": 13, "lattice_thermal_diffusivity_mm2_per_s": 3.2, "isochoric_heat_capacity_MJ_per_m3_K": 1.64, "heat_carriers": {"median_free_path_nm": 26, "median_speed_km_per_s": 2.7, "median_lifetime_ps": 10.0, "percent_of_heat_capacity_that_carries_half_the_heat": 2.4}, "frequency_below_which_heat_is_carried_cm-1": {"50%": 69, "90%": 157}, "percent_of_heat_by_frequency_cm-1": {"0 to 25": 23, "25 to 50": 12, "50 to 75": 21, "75 to 100": 20, "100 to 125": 9, "125 to 150": 4, "150 to 175": 4, "175 to 200": 2, "200 to 225": 1, "over 225": 4}, "percent_of_heat_by_branch": {"1": 23, "2": 2, "3": 2, "4": 3, "5": 17, "6": 17, "7 to 33": 36}, "modes_that_carry_the_most_heat": [{"branch": 1, "at": "q = (1/9, 1/5, 0)", "equivalent_wavevectors": 4, "frequency_cm-1": 12, "speed_km_per_s": 4.5, "lifetime_ps": 86, "percent_of_heat": 4.5}, {"branch": 1, "at": "q = (1/9, 0, 0)", "equivalent_wavevectors": 2, "frequency_cm-1": 11, "speed_km_per_s": 5.0, "lifetime_ps": 110, "percent_of_heat": 4.0}, {"branch": 1, "at": "q = (0, 1/5, 1/9)", "equivalent_wavevectors": 4, "frequency_cm-1": 19, "speed_km_per_s": 2.7, "lifetime_ps": 77, "percent_of_heat": 1.4}, {"branch": 1, "at": "q = (2/9, 1/5, 0)", "equivalent_wavevectors": 4, "frequency_cm-1": 23, "speed_km_per_s": 3.4, "lifetime_ps": 50, "percent_of_heat": 1.1}, {"branch": 1, "at": "q = (2/9, 1/5, −1/9)", "equivalent_wavevectors": 4, "frequency_cm-1": 17, "speed_km_per_s": 3.1, "lifetime_ps": 59, "percent_of_heat": 1.1}, {"branch": 1, "at": "q = (1/9, 0, −1/9)", "equivalent_wavevectors": 2, "frequency_cm-1": 17, "speed_km_per_s": 2.7, "lifetime_ps": 110, "percent_of_heat": 1.1}, {"branch": 1, "at": "q = (2/9, 0, −1/9)", "equivalent_wavevectors": 2, "frequency_cm-1": 15, "speed_km_per_s": 3.4, "lifetime_ps": 84, "percent_of_heat": 1.0}, {"branch": 1, "at": "q = (1/9, 1/5, 1/9)", "equivalent_wavevectors": 4, "frequency_cm-1": 25, "speed_km_per_s": 2.4, "lifetime_ps": 79, "percent_of_heat": 1.0}], "heat_capacity_weighted_anharmonic_linewidth_percent_of_frequency": 3.1, "that_linewidth_without_four_phonon_scattering_percent": 0.7, "cubic_forces_at_classical_thermal_displacements_percent_of_harmonic": 17, "four_phonon_percent_of_heat_carrying_phonons_scattering": 18, "tunnelling_percent_of_conductivity": 3}, "ground_state": {"method": "r²SCAN", "program": "dft", "energy_above_hull_meV_per_atom": 49, "magnetic_order": "antiferromagnetic"}, "notes_on_the_results": {"notes": ["The conductivity would be 80% higher without four-phonon scattering, and unchanged in the relaxation-time approximation. The rise without four-phonon scattering is more than those collisions' share suggests, partly since it rests on modes with little other scattering, which are sampled coarsely.", "Our own correction for the longest sound waves, which phono3py's mesh samples poorly, gives 6% of the conductivity.", "The grains' walls are taken to scatter every phonon. The conductivity in grains includes 0.14 W/(m K) of tunnelling, which was calculated again with the walls' scattering added to the modes' widths. The values by axis within one grain include tunnelling.", "By the fitted force constants, the lowest optical mode at Γ is 28 cm⁻¹, moving the atoms mostly along a, with 99% of its kinetic energy on Ag; and the lowest mode of the waves that double the cell, at q = (0, 0, 1/2), is 9 cm⁻¹, moving the atoms mostly along a, with 44% of its kinetic energy on S (27% on S2 and 17% on S1), 29% on Sb and 25% on Cr. Under 40 cm⁻¹ the fit can be off by tens of cm⁻¹, and can hide a weak instability. A mode can be low because its atoms are heavy, so these shares needn't show which atom is held most loosely.", "In its harmonic spectrum, by frozen waves, a mode at Γ or on the zone's boundary is too soft, beside the calculation's noise, to be sure of its frequency or that it's real.", "The remaining notes are on the crystal's structure and ground state.", "Without a U, the gap in r²SCAN of a compound with moments on an open d shell can be several times too narrow."]}, "run_times": {"this_property": ["Drawing of randomly displaced supercells: 2 s on 4 vCPUs (AMD EPYC).", "r²SCAN single point, 68 runs (spin-polarised): from 18 s (66 atoms, 3 k-points) to 3.0 min (110 atoms, 12 k-points) on 16 vCPUs, summing to 58 min.", "PBEsol+U single point, 12 runs (22 atoms, spin-polarised): from 14 s (12 k-points, light settings) to 38 s (24 k-points) on 4 vCPUs (AMD EPYC), summing to 4.7 min.", "PBEsol+U single point, 2 runs (22 atoms, spin-polarised): 23 s (96 k-points) and 24 s (80 k-points) on 16 vCPUs (AMD EPYC).", "PBEsol+U search for the lowest filling of the orbitals, 2 runs (22 atoms, 9 k-points, spin-polarised, light settings): 15 to 16 s each on 4 vCPUs (AMD EPYC).", "PBEsol+U relaxation (22 atoms, 45 k-points, spin-polarised, 6 steps): 30 s on 16 vCPUs (AMD EPYC).", "PBEsol+U single point with band energies, 3 runs (22 atoms, 80 k-points, spin-polarised): from 22 s (bands at 15 k-points) to 66 s (bands at 106 k-points) on 16 vCPUs, summing to 2.2 min.", "PBEsol+U DFPT permittivity and Born charges with their ground state (22 atoms, 80 k-points, further k-points of its own for the field's response, spin-polarised): 4.4 min on 16 vCPUs (AMD EPYC).", "phono3py and FourPhonon, phonon Boltzmann transport with three-phonon scattering and randomly sampled four-phonon processes, after a fit of force constants to given forces (11 atoms, 810 three-phonon q-points): 7.4 min on 16 vCPUs (Intel Xeon).", "Together these used 20 vCPU-hours."]}}